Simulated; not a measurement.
{"formula": "AgAlCl5", "space_group": "C2/c", "property": "phonon spectrum", "method": {"name": "harmonic phonons by finite displacements in r²SCAN+rVV10", "program": "The DFT code for the forces and phonopy 4.13 for the interpolation, with our own scripts for the force constants and sums", "known_error": "In our tests of r²SCAN on magnetic insulators, mostly with a U, the highest optical frequency at Γ, without any longitudinal shift, was typically 1% from the measured one and at worst 35% (17 crystals), and the entropy, which lacks the spins' part, up to 22% too low (4)."}, "notes": ["The force constants are from frozen waves at 6 distinct wavevectors, on a superlattice that is at least 13 Å across.", "The LO–TO splitting is from Born charges and ε∞ found by perturbation theory with PBEsol+U, on the crystal as relaxed in PBEsol+U, with a U of 5 eV on Ag, so the longitudinal modes and the highest frequency are less sure than the rest.", "The optical frequencies at Γ are without the shift of the longitudinal modes.", "The sums over the modes are given whether or not the crystal survives to each temperature, and leave out anharmonicity, thermal expansion and the spins' part.", "An instability between the calculated wavevectors could be missed, as could a weak one to a uniform strain.", "The Debye temperature is that of a Debye spectrum with the same mean frequency, and can lie far from the usual one, which rests on the sound waves.", "Wavevectors q are in the reciprocal axes of the conventional cell. After ≡ comes the shortest equivalent one.", "The remaining notes are on the crystal's structure and ground state.", "r²SCAN+rVV10 can choose the wrong magnetic order, or give one to a crystal that really has none."], "caution": "Some of these results are doubtful; see the notes after them.", "structure": {"cell": {"a": 9.049, "b": 10.161, "c": 8.642, "beta": 111.03}, "sites": [["Ag", "4a", 0, 0, 0], ["Al", "4e", 0, 0.3262, 0.25], ["Cl", "4e", 0, 0.8937, 0.25], ["Cl", "8f", 0.1398, 0.2031, 0.1477], ["Cl", "8f", 0.1647, 0.4366, 0.4441]], "relaxed_in": "r²SCAN+rVV10", "starting_structure": "a calculated one from the Alexandria database"}, "values": {"has_imaginary_modes": false, "highest_frequency_cm-1": 542, "optical_frequencies_at_gamma_cm-1": [29, 45, 54, 57, 60, 63, 64, 72, 77, 86, 95, 99, 99, 104, 108, 111, 125, 126, 135, 158, 164, 169, 176, 177, 197, 207, 214, 235, 249, 250, 312, 348, 349, 438, 442, 462, 464, 522, 534], "highest_longitudinal_frequency_at_gamma_cm-1": 542, "frequencies_at_zone_boundary_cm-1": {"q = (1/2, 1/2, 0)": [16, 30, 44, 45, 51, 53, 57, 60, 67, 78, 81, 86, 88, 89, 96, 97, 98, 108, 113, 120, 130, 133, 156, 168, 173, 174, 176, 196, 208, 218, 232, 249, 250, 312, 344, 346, 436, 442, 472, 473, 529, 539], "q = (0, 0, 1/2)": [19, 19, 31, 31, 51, 51, 62, 62, 70, 70, 75, 75, 80, 80, 95, 95, 102, 102, 122, 122, 133, 133, 167, 167, 175, 175, 183, 183, 207, 207, 240, 240, 290, 290, 349, 349, 441, 441, 462, 462, 532, 532], "q = (1, 0, 0) ≡ (0, 1, 0)": [25, 40, 42, 44, 61, 65, 66, 66, 76, 79, 83, 85, 86, 98, 99, 100, 104, 108, 110, 117, 123, 129, 167, 168, 169, 173, 174, 195, 207, 220, 228, 248, 249, 312, 340, 343, 433, 442, 466, 495, 525, 534], "q = (1/2, 1/2, 1/2)": [27, 31, 38, 46, 51, 52, 60, 66, 67, 67, 76, 82, 86, 94, 94, 100, 105, 111, 116, 117, 124, 132, 168, 170, 174, 176, 184, 188, 199, 206, 239, 241, 290, 291, 345, 345, 438, 441, 462, 477, 524, 533], "q = (1, 0, 1/2)": [45, 45, 50, 50, 54, 54, 66, 66, 72, 72, 83, 83, 93, 93, 99, 99, 104, 104, 115, 115, 130, 130, 166, 166, 176, 176, 189, 189, 201, 201, 239, 239, 291, 291, 341, 341, 438, 438, 475, 475, 530, 530]}, "dispersion_cm-1": {"(ζ, 0, 0)": {"ζ = 0": [0, 0, 0, 29, 45, 55, 57, 60, 63, 64, 77, 79, 86, 95, 99, 99, 104, 108, 114, 125, 126, 135, 158, 164, 169, 176, 177, 197, 207, 214, 235, 250, 250, 312, 348, 349, 438, 442, 462, 464, 534, 542], "ζ = 1/2*": [28, 31, 45, 47, 49, 57, 60, 62, 71, 71, 75, 82, 86, 89, 96, 102, 106, 106, 108, 124, 128, 129, 159, 168, 168, 173, 177, 197, 206, 218, 232, 249, 250, 312, 345, 345, 436, 442, 466, 476, 530, 541], "ζ = 1": [25, 40, 42, 44, 61, 65, 66, 66, 76, 79, 83, 85, 86, 98, 99, 100, 104, 108, 110, 117, 123, 129, 167, 168, 169, 173, 174, 195, 207, 220, 228, 248, 249, 312, 340, 343, 433, 442, 466, 495, 525, 534]}, "(0, ζ, 0)": {"ζ = 0": [0, 0, 0, 29, 45, 54, 57, 60, 63, 71, 72, 77, 86, 95, 99, 99, 104, 109, 111, 125, 126, 135, 158, 164, 169, 176, 177, 197, 207, 217, 235, 249, 250, 312, 349, 350, 438, 442, 462, 490, 522, 534], "ζ = 1/2*": [14, 24, 35, 44, 55, 55, 62, 66, 71, 77, 79, 80, 88, 89, 93, 96, 102, 110, 111, 121, 130, 133, 160, 168, 172, 173, 174, 195, 208, 219, 232, 247, 250, 312, 344, 346, 436, 443, 464, 493, 524, 532], "ζ = 1": [25, 40, 42, 44, 61, 65, 66, 66, 76, 79, 83, 85, 86, 98, 99, 100, 104, 108, 110, 117, 123, 129, 167, 168, 169, 173, 174, 195, 207, 220, 228, 248, 249, 312, 340, 343, 433, 442, 466, 495, 525, 534]}, "(0, 0, ζ)": {"ζ = 0": [0, 0, 0, 29, 45, 54, 57, 60, 63, 64, 72, 77, 86, 95, 99, 99, 104, 108, 112, 125, 126, 135, 158, 164, 169, 176, 177, 197, 207, 214, 235, 249, 250, 314, 348, 349, 438, 445, 462, 464, 524, 534], "ζ = 1/4*": [13, 16, 27, 34, 44, 46, 58, 62, 64, 69, 75, 78, 82, 83, 96, 100, 103, 109, 116, 121, 130, 134, 164, 165, 170, 176, 177, 196, 200, 216, 233, 246, 267, 307, 349, 349, 439, 443, 462, 463, 527, 534], "ζ = 1/2": [19, 19, 31, 31, 51, 51, 62, 62, 70, 70, 75, 75, 80, 80, 95, 95, 102, 102, 122, 122, 133, 133, 167, 167, 175, 175, 183, 183, 207, 207, 240, 240, 290, 290, 349, 349, 441, 441, 462, 462, 532, 532]}}, "density_of_states": {"bin_width_cm-1": 40, "percent_of_modes": [6, 20, 20, 7, 15, 6, 4, 3, 5, 0, 2, 6, 1, 5]}, "mean_frequency_cm-1": 186, "mean_frequency_by_element_cm-1": {"Ag": 107, "Al": 355, "Cl": 169}, "debye_temperature_of_the_mean_frequency_K": 358, "widest_gap_cm-1": 83, "branch_groups": [{"branches": 22, "range_cm-1": [0, 137], "kinetic_energy_percent": {"Cl": 74, "Ag": 21}}, {"branches": 12, "range_cm-1": [156, 314], "kinetic_energy_percent": {"Cl": 81, "Ag": 12}}, {"branches": 2, "range_cm-1": [340, 350], "kinetic_energy_percent": {"Cl": 98}}, {"branches": 2, "range_cm-1": [433, 447], "kinetic_energy_percent": {"Al": 65, "Cl": 35}}, {"branches": 2, "range_cm-1": [460, 495], "kinetic_energy_percent": {"Al": 63, "Cl": 37}}, {"branches": 2, "range_cm-1": [522, 542], "kinetic_energy_percent": {"Al": 67, "Cl": 33}}], "zero_point_energy_meV_per_atom": 34.7, "vibrational_free_energy_meV_per_atom": {"50 K": 33, "100 K": 28, "200 K": 5, "298 K": -28, "600 K": -170, "1000 K": -418}, "vibrational_entropy_J_per_K_mol_atoms": {"50 K": 6.4, "100 K": 15.1, "200 K": 27.8, "298 K": 36.5, "600 K": 53.0, "1000 K": 65.5}, "isochoric_heat_capacity_J_per_K_mol_atoms": {"50 K": 9.4, "100 K": 15.6, "200 K": 20.7, "298 K": 22.7, "600 K": 24.3, "1000 K": 24.7}, "isochoric_specific_heat_at_298_K_J_per_g_K": 0.509, "mean_on_site_force_constant_N_per_m": {"Ag": 113, "Al": 250, "Cl": 90}, "rms_displacement_along_one_axis_at_298_K_Å": null, "rms_displacement_along_one_axis_at_0_K_Å": null, "rms_displacement_by_axis_at_298_K_Å": null}, "ground_state": {"method": "r²SCAN+rVV10", "program": "dft", "energy_above_hull_meV_per_atom": 32, "magnetic_order": "antiferromagnetic"}, "notes_on_the_results": {"notes": ["No mode is imaginary at the wavevectors that were calculated. Between them the interpolation dips to 5i cm⁻¹ in a few modes, which is probably its own error.", "The zone's boundary is listed only where a wave doubles the cell. The softest mode there has 62% of its kinetic energy on Cl and 30% on Ag. Cl moves furthest.", "The displacements are unsettled and may be far off, and the sums at 50 to 200 K are less sure than the rest, since they rest on the longest waves, which the interpolation makes too soft.", "The forces are those of its calculated antiferromagnetic order at 0 K.", "The dispersion's lines are in the reciprocal axes of the conventional cell, and run from Γ up to the wave that doubles the primitive cell. A point with * is interpolated, which is least sure for the lowest branches, and can make a real mode imaginary. At ζ = 0 the longitudinal modes have their shift for that direction. Here the interpolation may well make the lowest modes too soft.", "The remaining notes are on the crystal's structure and ground state.", "In r²SCAN+rVV10, a gap as narrow as this crystal's is often half the real one, or less."]}, "run_times": {"this_property": ["r²SCAN+rVV10 single point, 107 runs (spin-polarised): from 20 s (28 atoms, 64 k-points) to 3.5 min (56 atoms, 32 k-points) on 16 vCPUs, summing to 2.7 h.", "PBEsol+U single point (28 atoms, 16 k-points, spin-polarised): 23 s on 4 vCPUs (Intel Xeon).", "PBEsol+U single point (28 atoms, 64 k-points, spin-polarised): 32 s on 16 vCPUs (Intel Xeon).", "PBEsol+U relaxation, 2 runs (28 atoms, spin-polarised): 11 s (48 k-points, 2 steps) and 92 s (36 k-points, 10 steps) on 16 vCPUs.", "PBEsol+U single point with band energies, 2 runs (28 atoms, 48 k-points, spin-polarised): 16 s (bands at 5 k-points) and 62 s (bands at 70 k-points) on 16 vCPUs (Intel Xeon).", "PBEsol+U DFPT permittivity and Born charges with their ground state (28 atoms, 48 k-points, 840-point k-mesh for the field's response in a reduced basis, spin-polarised): 29 min on 32 vCPUs (Intel Xeon).", "phonopy, phonon spectrum and thermal properties from given force constants (14 atoms): 6 s on 4 vCPUs (AMD EPYC).", "phonopy, phonon density of states from given force constants (14 atoms): 3 s on 4 vCPUs (AMD EPYC).", "phonopy, phonon dispersion from given force constants (14 atoms): 1 s on 4 vCPUs (AMD EPYC).", "Together these used 60 vCPU-hours."]}}